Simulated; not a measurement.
{"formula": "SmV2O6(IO3)", "space_group": "Pbcm", "property": "band gap", "method": {"name": "HSE06, without phonons or spin–orbit coupling, but for the values that name the coupling", "program": "our DFT code", "known_error": "In our tests on 25 oxides of early transition metals to which it gave 2 to 4 eV, HSE06 missed the measured gap, mostly an edge of absorption, by 0.4 eV on average, and was usually too wide."}, "notes": ["HSE06's band edges were sought on its k-mesh, at points where the ground state's bands lie at or near their edges, and where its own levels pointed to a narrower gap. So a place that symmetry doesn't fix is usually taken from those bands, and is only rough.", "Real 4f levels can lie within the gap, and absorb light below it.", "Coordinates of k are in the reciprocal axes of the conventional cell.", "The remaining notes are on the crystal's structure and ground state.", "Sm is calculated as trivalent, with its 4f electrons held in the core, so their moment and levels are left out. Its PAW file is pslibrary's, regenerated with an added f projector that was set by agreement with VASP.", "Sm's empty 4f level may really lie below the conduction band, and narrow the gap.", "The ground state's values with spin–orbit coupling are our DFT code's without it, plus the changes that VASP finds in r²SCAN, since our DFT code can't add it with our PAW files that hold 4f electrons in the core."], "caution": "Some of these results are doubtful; see the notes after them.", "structure": {"cell": {"a": 6.976, "b": 14.339, "c": 7.181}, "sites": [["Sm", "4d", 0.1482, 0.0468, 0.25], ["V", "4c", 0.461, 0.25, 0], ["V", "4d", 0.1796, 0.7715, 0.25], ["I", "4d", 0.2974, 0.4457, 0.25], ["O", "4c", 0.7388, 0.25, 0], ["O", "4d", 0.0099, 0.6929, 0.25], ["O", "4d", 0.0811, 0.876, 0.25], ["O", "4d", 0.4724, 0.0009, 0.25], ["O", "4d", 0.4704, 0.7801, 0.25], ["O", "8e", 0.1732, 0.5125, 0.069], ["O", "8e", 0.3264, 0.1578, 0.0462]], "relaxed_in": "r²SCAN", "starting_structure": "a measured one from the Crystallography Open Database"}, "values": {"band_gap_eV": 3.85, "gap_type": "indirect", "valence_top_at": "Γ", "conduction_bottom_at": "near k = (0, 0, 0.38)", "least_direct_gap_eV": 3.9, "least_direct_gap_at": "near k = (0, 0, 0.33)", "band_gap_with_spin_orbit_eV": 3.85, "least_direct_gap_with_spin_orbit_eV": 3.9}, "ground_state": {"method": "r²SCAN", "program": "our DFT code", "energy_above_hull_meV_per_atom": 6, "band_gap_eV": 2.74, "band_gap_with_spin_orbit_eV": 2.74, "magnetic_order_without_4f_moments": "none"}, "notes_on_the_results": {"notes": ["Spin–orbit coupling doesn't change the gap in VASP's r²SCAN on this structure, and so is taken not to change HSE06's. That is only an estimate. The least direct gap with it is estimated in the same way. The coupling can't be added in our DFT code, since our PAW files with 4f electrons in the core are only scalar-relativistic."]}, "run_times": {"this_property": ["Our DFT code, HSE06 single point with band energies (52 atoms, 18 k-points, bands at 7 k-points): 13 min on 32 vCPUs (AMD EPYC)."]}}